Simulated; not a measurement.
{"formula": "Tl3MgIn3Br8", "space_group": "R-3m", "property": "Bader charges", "method": {"name": "r²SCAN+rVV10, with Bader's analysis of the density", "program": "our DFT code", "known_error": "In our tests on over 100 crystals, our DFT code's and VASP's mean charges of an element differed by 0.01 e in the median, and by about 0.3 e at most, in perchlorates, where our DFT code's match a calculation with all the electrons."}, "notes": ["Sites are numbered by element in the order of the structure's list, and are given only where an element's atoms differ by 0.05 e or more.", "A Bader charge is not an oxidation state: in a salt it's usually smaller, and in an alloy it also counts how the atoms share the space.", "Our own script averages the atoms' charges, and gives any maximum of the density on a bond between two like atoms of a non-metal or metalloid to those atoms.", "The values leave out spin–orbit coupling.", "The remaining notes are on the crystal's structure and ground state.", "Without spin–orbit coupling, the gap in r²SCAN+rVV10 of a halide of Tl or Pb is typically about 10% too narrow.", "With spin–orbit coupling a gap in r²SCAN+rVV10 is usually too narrow, so it needn't be nearer the real one than the gap without."], "values": {"mean_charges_e": {"Tl": 0.67, "Mg": 1.72, "In": 0.73, "Br": -0.74}, "charges_of_unlike_sites_e": {"Br1": -0.69, "Br2": -0.76}, "mean_basin_volumes_Å3": {"Tl": 33.0, "Mg": 6.2, "In": 31.9, "Br": 38.3}}, "structure": {"cell": {"a": 9.197, "c": 22.575}, "sites": [["Tl", "9d", 0.5, 0, 0.5], ["Mg", "3a", 0, 0, 0], ["In", "9e", 0.5, 0, 0], ["Br", "6c", 0, 0, 0.2509], ["Br", "18h", 0.1396, 0.8604, 0.0692]], "relaxed_in": "r²SCAN+rVV10", "starting_structure": "a calculated one from the Alexandria database"}, "ground_state": {"method": "r²SCAN+rVV10", "program": "our DFT code", "energy_above_hull_meV_per_atom": 73, "magnetic_order": "none"}, "notes_on_the_results": {"notes": ["The basins leave out 8% of the cell, where the density is under 0.001 electrons per bohr³."]}, "run_times": {"this_property": ["Our DFT code, r²SCAN+rVV10 single point with Bader charges (15 atoms, 4×4×4 k-mesh): 52 s on 4 vCPUs (Intel Xeon)."]}}